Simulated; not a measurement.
{"formula": "La4CuZn3", "space_group": "P4/mmm", "property": "Bader charges", "method": {"name": "r²SCAN, with Bader's analysis of the density", "program": "our DFT code", "known_error": "In our tests on over 100 crystals, our DFT code's and VASP's mean charges of an element differed by 0.01 e in the median, and by about 0.3 e at most, in perchlorates, where our DFT code's match a calculation with all the electrons."}, "notes": ["Sites are numbered by element in the order of the structure's list, and are given only where an element's atoms differ by 0.05 e or more.", "A Bader charge is not an oxidation state: in a salt it's usually smaller, and in an alloy it also counts how the atoms share the space.", "Our own script averages the atoms' charges, and gives any maximum of the density on a bond between two like atoms of a non-metal or metalloid to those atoms.", "Electrons between the atoms, as in an electride, count as an atom's unless the density has a maximum there."], "structure": {"cell": {"a": 3.738, "c": 14.832}, "sites": [["La", "2g", 0, 0, 0.1195], ["La", "2g", 0, 0, 0.3736], ["Cu", "1c", 0.5, 0.5, 0], ["Zn", "1d", 0.5, 0.5, 0.5], ["Zn", "2h", 0.5, 0.5, 0.2482]], "relaxed_in": "r²SCAN", "starting_structure": "a calculated one from the Alexandria database"}, "values": {"mean_charges_e": {"La": 1.14, "Cu": -1.24, "Zn": -1.11}, "charges_of_unlike_sites_e": {"La1": 1.17, "La2": 1.11}, "mean_basin_volumes_Å3": {"La": 25.3, "Cu": 25.4, "Zn": 26.8}}, "ground_state": {"method": "r²SCAN", "program": "our DFT code", "energy_above_hull_meV_per_atom": 14, "magnetic_order": "none"}, "run_times": {"this_property": ["Our DFT code, r²SCAN single point with Bader charges (8 atoms, 484 k-points): 27 s on 4 vCPUs (AMD EPYC)."]}}